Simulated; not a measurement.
{"formula": "Ni21Ge2B6", "space_group": "Fm-3m", "property": "plasma frequency and Fermi velocity", "method": {"name": "r²SCAN", "program": "The DFT code and BoltzTraP2 26.3.1", "known_error": "In our tests on 28 metals, its plasma frequencies missed the measured ones by 13% in the median and were mostly too high, most of all in the magnets Fe and FeSn, at 1.7 and 2.6 times the measured."}, "notes": ["BoltzTraP2 interpolated the bands from 455 irreducible k-points. The sums over the Fermi surface are at 300 K, without spin–orbit coupling. The plasma frequency is Drude's, unscreened. All electrons are taken to have one mean free path λ, which isn't calculated. Correlations that make electrons heavier are left out.", "These are the figures of the magnetic order that is given, and can change much with that order.", "The remaining notes are on the crystal's structure and ground state.", "r²SCAN can give a metal moments that are too large, or that the real one lacks, and can choose the wrong order."], "values": {"plasma_frequency_eV": 2.98, "rms_fermi_velocity_1e5_m_per_s": 2.5, "resistivity_times_mean_free_path_1e-16_ohm_m2": 15.4, "spin_polarisation_of_current_percent": 9}, "structure": {"cell": {"a": 10.373}, "sites": [["Ni", "4a", 0, 0, 0], ["Ni", "32f", 0.3809, 0.3809, 0.3809], ["Ni", "48h", 0, 0.1683, 0.1683], ["Ge", "8c", 0.25, 0.25, 0.25], ["B", "24e", 0.2736, 0, 0]], "relaxed_in": "r²SCAN", "starting_structure": "a calculated one from the Materials Project"}, "ground_state": {"method": "r²SCAN", "program": "dft", "energy_above_hull_meV_per_atom": 0, "magnetic_order": "ferromagnetic"}, "notes_on_the_results": {"notes": ["The mean plasma frequency is 2.20 eV for the majority spin and 2.01 eV for the minority spin, which add in squares. In these sums the two spins have 0.23 and 0.29 states per eV and atom, with root-mean-square velocities of 2.79 and 2.24 × 10⁵ m/s. With one relaxation time, the current's spin polarisation is 9%, in favour of the majority spin."]}, "run_times": {"this_property": ["r²SCAN single point with band energies, 15 runs (29 atoms, 8×8×8 k-mesh, spin-polarised): from 38 s (bands at 20 k-points) to 3.1 min (bands at 160 k-points) on 16 vCPUs, summing to 28 min.", "BoltzTraP2, band interpolation and Boltzmann transport, 5 runs (29 atoms): from 7 s (30 bands, 20 irreducible k-points) to 26 s (31 bands, 455 irreducible k-points) on 4 vCPUs (AMD EPYC), summing to 62 s.", "Together these used 7.5 vCPU-hours."]}}